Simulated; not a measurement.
{"formula": "Ti2Mn2Co2GeSi", "space_group": "P-4m2", "property": "electric field gradients and quadrupole couplings", "method": {"name": "r²SCAN", "program": "dft", "known_error": "In our tests on 74 crystals, 83 quadrupole couplings of various elements lay typically 10% from the measured ones, and within 25% four times in five, though small ones can be far off."}, "notes": ["The gradients are for atoms at rest. Vzz is the tensor's principal value of largest size. A coupling is the size of eQVzz/h, for the isotope's tabulated quadrupole moment Q (Stone, IAEA, INDC(NDS)-0833, 2021). A site's number counts its element's sites in the structure's order.", "The remaining notes are on the crystal's structure and ground state.", "r²SCAN puts the magnetic metals Cr, Fe and Co too low in energy beside many of their compounds, so one that has been made can seem unstable, most of all where that element is among its competing phases.", "In an intermetallic compound, boride, carbide or silicide of a transition metal, the gap in r²SCAN can be too wide as well as too narrow."], "structure": {"cell": {"a": 4.045, "c": 5.727}, "sites": [["Ti", "1a", 0, 0, 0], ["Ti", "1c", 0.5, 0.5, 0.5], ["Mn", "2g", 0, 0.5, 0.2541], ["Co", "2g", 0, 0.5, 0.7451], ["Ge", "1b", 0.5, 0.5, 0], ["Si", "1d", 0, 0, 0.5]], "relaxed_in": "r²SCAN", "starting_structure": "a calculated one from the Open Quantum Materials Database"}, "values": {"sites": {"Ti1": {"Vzz_1e21_V_per_m2": -0.65, "asymmetry": 0.0, "isotope": "49Ti", "quadrupole_coupling_size_MHz": 3.88, "highest_NQR_line_MHz": 0.832}, "Ti2": {"Vzz_1e21_V_per_m2": 0.7, "asymmetry": 0.0, "isotope": "49Ti", "quadrupole_coupling_size_MHz": 4.16, "highest_NQR_line_MHz": 0.891}, "Mn": {"Vzz_1e21_V_per_m2": -0.138, "asymmetry": 0.46, "isotope": "55Mn", "quadrupole_coupling_size_MHz": 1.1, "highest_NQR_line_MHz": 0.318}, "Co": {"Vzz_1e21_V_per_m2": -0.32, "asymmetry": 0.72, "Vzz_axis": "at right angles to c", "isotope": "59Co", "quadrupole_coupling_size_MHz": 3.29, "highest_NQR_line_MHz": 0.667}, "Ge": {"Vzz_1e21_V_per_m2": 0.125, "asymmetry": 0.0, "isotope": "73Ge", "quadrupole_coupling_size_MHz": 0.594, "highest_NQR_line_MHz": 0.099}, "Si": {"Vzz_1e21_V_per_m2": -0.021, "asymmetry": 0.0}}}, "ground_state": {"method": "r²SCAN", "program": "dft", "energy_above_hull_meV_per_atom": 147, "magnetic_order": "none"}, "notes_on_the_results": {"notes": ["By Löwdin's projections, Co's d orbitals hold 7.97 electrons, and dxy + dx²−y² − (dxz + dyz)/2 − dz² is +0.01, with z along the axis of Vzz. These counts move charge from anions to cations, so they compare only between sites with like neighbours, and to about 0.03 electron. A positive imbalance makes Vzz more positive, but uneven p orbitals, which aren't counted, often outweigh it."]}, "run_times": {"this_property": ["r²SCAN single point with electric field gradients (8 atoms, 392 k-points): 15 s on 4 vCPUs (AMD EPYC).", "r²SCAN single point (8 atoms, 392 k-points): 15 s on 4 vCPUs (AMD EPYC).", "Together these used 2.0 vCPU-minutes."]}}